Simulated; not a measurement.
{"title": "A matched pair for the selective deposition of HfO₂: HfCl₄, with SiMe₃(NMe₂) as the inhibitor, on oxidised Mo and on SiO₂", "precursor": "HfCl₄ [hafnium tetrachloride]", "inhibitor": "SiMe₃(NMe₂) [(dimethylamino)trimethylsilane]", "co-reactant": "H₂O [water]", "series": ["Selective deposition: HfCl₄ [hafnium tetrachloride], after SiMe₃(NMe₂) [(dimethylamino)trimethylsilane], on two surfaces. The first is each member in turn, and the second is amorphous SiO₂ with 4.1 OH per nm²", "Selective deposition: HfCl₄ [hafnium tetrachloride], after each inhibitor, on two surfaces. The first is amorphous MoO₃ with 4.1 OH per nm² (a model of molybdenum's native oxide), and the second is amorphous SiO₂ with 4.1 OH per nm²"], "method": "Plane-wave PAW DFT, on periodic slabs. Learned potentials quenched any glass and proposed the poses and paths, and r²SCAN+rVV10 refined the lowest, so it gives the structures, bond lengths and charges. The other functionals' energies are single points on those structures, with hybrids only where the slab has a gap. A lower pose or path may exist, and only a few sorts of first reaction were searched. On a layer those were up to three sorts at what is left of the surface, and one attack on the inhibitor.", "known_errors": "Such calculations failed our test of whether they predict a measured selectivity. A kinetic rule, which we fixed beforehand, turned their energies into a call of growth on one surface, on the other, or with no selectivity. It was right for 22 of 50 published cases (44%), where always saying “no selectivity” is right for 25. Of the 25 selective cases it got 6 and had 3 backwards, and it called 9 of the other 25 selective. Where all the functionals agreed it was right for 19 of 38. On 24 further cases it got 11, as does that same guess. This tests the slabs, the energies and that rule together, and says nothing of any one energy's accuracy. The simpler comparisons of rates that are given here weren't tested themselves, and neither they nor the methods' agreement should be read as a forecast of whether or where a film grows. Each surface is one small, ideal patch, which is taken to stay as it is. A rate is that of the most reactive site that was found, however scarce, so a face with few such sites can seem as reactive as one with many. Steps, grain boundaries, dirt, later reactions, the precursor's decomposition in the gas and the growth of nuclei are left out, so a ratio of first steps' rates isn't a film's selectivity. This method's transition states missed our check against measurements: r²SCAN+rVV10 put 18 of 19, mostly of small molecules on silicon and metals, lower against the gas than experiments do, and was off by 0.38 eV on average (76% of their mean size, or 3.7 decades in a rate at 250 °C), and rev-vdW-DF2 by 0.30 eV (59%). A second check judged r²SCAN+rVV10's mean errors by pass marks that we fixed beforehand. Its measurements are mostly of small molecules, and its desorptions mostly of weakly bound ones, near 200 K. The 55 free-energy barriers to desorption from metals were 22% off, mostly too high, which passes, but is no better than guessing one value for all (rev-vdW-DF2 was 30% off, mostly too low, and misses). Without Au and Ag r²SCAN+rVV10's error is 32%, which would miss. The 31 on bare oxides and graphite were 18% off, which passes (rev-vdW-DF2 was 29% off, and misses). The 20 prefactors of desorption were 1.5 decades off, mostly too high, which only just passes, but is no better than guessing one value for all. The 16 free-energy barriers to a first reaction on metals were 26% off, mostly too low, which misses (rev-vdW-DF2 was 26% off, mostly too low, and misses). The 14 free-energy barriers to a layer's decomposition on metals were 51% off, mostly too high, which misses, and is no better than guessing one value for all (rev-vdW-DF2 was 50% off, and misses). The worst was four times too high, in a perfect layer that left its fragments no free site, and 3 more layers gave no value. The 10 chances that a precursor reacts at a collision were 4.2 decades off, too high in 8, which misses, and is no better than guessing one value for all (rev-vdW-DF2 was 4.0 decades off, too high in 8, and misses). About half of those references are our estimates from the dose that saturates a face, whereas the calculation is for its best site. The 12 chances that H₂ or CH₄ reacts at a collision with a metal were 1.6 decades off, too high in 12, which passes (rev-vdW-DF2 was 1.0 decades off, too high in 10, and passes). The 43 full layers' densities were 27% off, which misses. On metals the outcome was right for 42 of 43 molecules that react on heating, and 18 of 27 that leave whole, which misses. Another 5 of its slowest cases hadn't ended. No rate was checked for a precursor of Mo, Ru or Hf, on a native oxide, or for any precursor on a layer. The SiO₂ slab isn't in its lowest form. The values here count from the slab as it was prepared, unless they say otherwise.", "definitions": "Energies are electronic ones, in eV, with no zero-point term. A binding energy, a top and a reaction energy count from the surface and the molecule apart, and are negative where they lie lower. A reaction's top is its highest saddle, or what stands in for one, and its products may lie higher still. Its barrier is that top above the whole molecule's bound state, as it's given. No barrier was searched between that state and the gas or a path's start, so the desorption barrier is taken as the binding's size. A reaction's values are those of the site where its path was followed, and its product may lie lower at another. A table of the fastest reaction's rates takes each method's own fastest at each temperature. But on a layer each reaction's way in from the gas was followed too, and gives the top where it's the harder step. A layer's loss counts from the intact layer, with any co-reactant apart. It's that of one of the better-held molecules, so a weaker one may go sooner, and the last ones later. A method that has no value for it is given r²SCAN+rVV10's in the fates. Those and the uptakes are a freshly dosed layer's, before any co-reactant. A star marks what is bound to the surface, and ·H a molecule or ligand that has taken up a hydrogen.", "rates": {"about": "Rates are by transition-state theory, from each named method's energies on r²SCAN+rVV10's structures, with a value for each temperature. The spread is the range of the methods' logarithms. rev-vdW-DF2 and optB88-vdW are close kin, so their agreement shows little. Gases are ideal, with their translation, rigid rotation, symmetry number and spin. Calculated vibrations are r²SCAN+rVV10's harmonic ones, of the whole molecule and of the surface's light atoms that it engages. A small imaginary one counts as real, and any under 50 cm⁻¹ is raised to that. Vibrations from the clean face are r²SCAN+rVV10's harmonic ones for the same sort of state without the inhibitor, so they leave out any entropy that crowding takes. Estimated vibrations come from a rule of ours, which turns a gas's rigid motions into soft vibrations and is fitted to calculated ones, so their prefactors are only typical ones. On 919 calculated states, most of them outside that fit, it misses the free energy's thermal part by 12% on average (about 13-fold in a rate at 280 °C), and by far more with bulky ligands, so it's shifted to match a like calculated state where there is one. Every site is taken to cover 0.2 nm², to match the calculated one, to ignore its neighbours and to trap each molecule that strikes it while it's empty. Desorption follows from that by detailed balance. “At once” marks a constant over kT/h, about 10¹³ s⁻¹, where this theory fails and no spread is given. A reaction's rate is how fast an unreacted site is converted for good, if that were its only reaction. A product can fall back until its by-product leaves, or until a further step uses it up, which is assumed to take a second. Only the time that a site spends unreacted is counted, so a rate can exceed that step's. A layer's group that leaves as a molecule counts as lost only once it's in the gas. The rate includes the wait for a molecule, so it can't exceed the collisions, and methods that all reach that limit may still differ on the barrier. Tunnelling, other conformers and a weakly bound molecule's free gliding are left out, so the spread isn't the whole error. These are single steps on an ideal face, and not rates of growth.", "celsius": [150, 250, 350], "pressures_Pa": {"inhibitor": 100, "co-reactant": 100}}, "surfaces": {"oxidised Mo": {"is": "amorphous MoO₃ with 4.1 OH per nm² (a model of molybdenum's native oxide)", "note": "This is one patch of 1.5 nm² of one glass, whose sites differ from each other and from other patches'. It has a hollow about 5 Å deep. All of its Mo is Mo(VI), where a real native oxide has lower oxides and the metal beneath it, which can take or give electrons.", "slab's_band_edges_from_the_vacuum_eV": {"r²SCAN+rVV10": {"highest_filled": -8.36, "lowest_empty": -6.07}, "HSE06-D3(BJ)": {"highest_filled": -9.15, "lowest_empty": -5.84}}}, "SiO₂": {"is": "amorphous SiO₂ with 4.1 OH per nm²", "note": "This is one patch of 1.5 nm² of one glass, whose sites differ from each other and from other patches'. It has strained small rings, and hollows about 5 Å deep.", "slab's_band_edges_from_the_vacuum_eV": {"r²SCAN+rVV10": {"highest_filled": -8.15, "lowest_empty": -1.93}, "HSE06-D3(BJ)": {"highest_filled": -9.09, "lowest_empty": -1.75}}}}, "precursor_on_the_clean_surfaces": {"oxidised Mo": {"doubts": ["Some of these results are doubtful; see the notes after them."], "whole_molecule": {"held_by": "2 bonds between its Hf and the face's O, 1 bond between its Cl and the face's Mo and 2 hydrogen bonds between its Cl and the face's H", "shortest_distances_Å": {"its Hf to the face's O": 2.16, "its Cl to the face's Mo": 2.8, "its Cl to the face's H": 2.08}, "its_most_stretched_bond": "Hf–Cl, by 14%", "bader_charge_of_the_bound_molecule_e": 0.04, "binding_energy_eV": {"r²SCAN+rVV10": -1.42, "rev-vdW-DF2": -1.02, "optB88-vdW": -1.31, "HSE06-D3(BJ)": -1.11, "ωB97M-V": -1.25, "spread": "0.40 eV (28%)"}, "vibrations": "calculated", "desorption": {"log10_prefactor_per_second_at_250_C": 17.4, "log10_rate_constant_per_second": {"r²SCAN+rVV10": [1.6, 4.7, 6.7], "rev-vdW-DF2": [6.3, 8.4, 9.9], "optB88-vdW": [2.9, 5.7, 7.6], "HSE06-D3(BJ)": [5.3, 7.7, 9.2], "ωB97M-V": [3.6, 6.3, 8.1], "spread": [4.7, 3.7, 3.2]}}}, "fastest_reaction_by_r²SCAN+rVV10_at_250_C": {"equation": "O–H* + HfCl₄ → O–HfCl₃* + HCl", "sort": "exchange of its Cl with the face's O–H", "lengths_at_its_top_Å": {"O–H, parting": 1.4, "H–Cl, forming": 1.42, "Hf–O, forming": 2.15}, "desorption_barrier_of_the_by_product_eV": {"r²SCAN+rVV10": 0.61, "rev-vdW-DF2": 0.5, "optB88-vdW": 0.6, "HSE06-D3(BJ)": 0.55, "ωB97M-V": 0.54, "spread": "0.11 eV (18%)"}, "vibrations": "calculated", "log10_prefactor_per_second_at_250_C": 12.7}, "other_reactions": [{"equation": "HfCl₄ → HfCl₃* + Cl*", "doubts": ["Some of these results are doubtful; see the notes after them."], "r²SCAN+rVV10": {"reaction_energy_eV": -1.01}, "notes_on_the_results": {"doubts": ["Its top is a constrained structure, and no saddle.", "At 250 °C its product mostly falls back."]}}], "notes_on_the_results": {"doubts": ["The face has rearranged under the bound molecule, in that 1 of its Mo–O and 1 of its O–H bonds parted. The binding includes that, and no barrier to it was searched for.", "D3's coefficients for Mo switch near these structures, by a step of about 0.18 eV for each such atom, so HSE06-D3(BJ)'s values are less sure."]}}, "SiO₂": {"whole_molecule": {"held_by": "2 bonds between its Hf and the face's O and 2 hydrogen bonds between its Cl and the face's H", "shortest_distances_Å": {"its Hf to the face's O": 2.32, "its Cl to the face's H": 2.36}, "its_most_stretched_bond": "Hf–Cl, by 6%", "bader_charge_of_the_bound_molecule_e": -0.04, "binding_energy_eV": {"r²SCAN+rVV10": -1.32, "rev-vdW-DF2": -1.03, "optB88-vdW": -1.28, "HSE06-D3(BJ)": -1.36, "ωB97M-V": -1.44, "spread": "0.41 eV (31%)"}, "vibrations": "calculated", "desorption": {"log10_prefactor_per_second_at_250_C": 17.4, "log10_rate_constant_per_second": {"r²SCAN+rVV10": [3.0, 5.7, 7.6], "rev-vdW-DF2": [6.4, 8.5, 9.9], "optB88-vdW": [3.5, 6.2, 8.0], "HSE06-D3(BJ)": [2.5, 5.4, 7.3], "ωB97M-V": [1.6, 4.6, 6.7], "spread": [4.8, 3.9, 3.2]}}}, "fastest_reaction_by_r²SCAN+rVV10_at_250_C": {"equation": "O–H* + HfCl₄ → O–HfCl₃* + HCl", "sort": "exchange of its Cl with the face's O–H", "lengths_at_its_top_Å": {"O–H, parting": 1.39, "H–Cl, forming": 1.43, "Hf–O, forming": 2.1}, "desorption_barrier_of_the_by_product_eV": {"r²SCAN+rVV10": 0.5, "rev-vdW-DF2": 0.4, "optB88-vdW": 0.49, "HSE06-D3(BJ)": 0.43, "ωB97M-V": 0.49, "spread": "0.10 eV (20%)"}, "vibrations": "calculated", "log10_prefactor_per_second_at_250_C": 12.5}}}, "inhibitor_on_the_clean_surfaces": {"oxidised Mo": {"doubts": ["Some of these results are doubtful; see the notes after them."], "whole_molecule": {"held_by": "its charge, as an ion, with no bond or hydrogen bond, going by distances", "shortest_distances_Å": {"its H to the face's O": 2.26}, "its_most_stretched_bond": "Si–N, by 6%", "bader_charge_of_the_bound_molecule_e": 0.95, "binding_energy_eV": {"r²SCAN+rVV10": -1.09, "rev-vdW-DF2": -0.82, "optB88-vdW": -1.12, "HSE06-D3(BJ)": -1.23, "spread": "0.41 eV (38%)"}, "vibrations": "calculated", "desorption": {"log10_prefactor_per_second_at_250_C": 16.6, "log10_rate_constant_per_second": {"r²SCAN+rVV10": [5.0, 7.2, 8.7], "rev-vdW-DF2": [8.2, 9.8, 10.9], "optB88-vdW": [4.5, 6.9, 8.4], "HSE06-D3(BJ)": [3.2, 5.8, 7.5], "spread": [5.0, 4.0, 3.4]}}}, "fastest_reaction_by_r²SCAN+rVV10_at_250_C": {"equation": "O–H* + SiMe₃(NMe₂) → O–SiMe₃* + HNMe₂", "doubts": ["Some of these results are doubtful; see the notes after them."], "sort": "exchange of its NMe₂ with the face's O–H", "lengths_at_its_top_Å": {"O–H, parting": 2.07, "H–N, forming": 1.02, "Si–O, forming": 1.92}, "vibrations": "calculated and estimated", "log10_prefactor_per_second_at_250_C": 10.1, "notes_on_the_results": {"doubts": ["A constrained structure stands in for its transition state, so its rate is rough."]}}, "other_reactions": [{"equation": "SiMe₃(NMe₂) → SiMe₃* + NMe₂*", "r²SCAN+rVV10": {"reaction_energy_eV": -1.36}}], "notes_on_the_results": {"doubts": ["In r²SCAN+rVV10 both the bound molecule and the face have gained spin, so an electron has probably moved between them, and the binding includes that.", "The bound molecule is an ion, with a Bader charge of +0.9 e and no bond to the face.", "The search for poses also met a reacted state at about -2.8 eV in r²SCAN+rVV10, below the bound molecule and every product on the surface that is given. No path to it is given, so the molecule may be held more firmly than these values and rates suggest.", "D3's coefficients for Mo switch near these structures, by a step of about 0.17 eV for each such atom, so HSE06-D3(BJ)'s values are less sure.", "The program warned of the electronic state or energy of the bound molecule (changed order)."]}}, "SiO₂": {"whole_molecule": {"held_by": "1 hydrogen bond between its N and the face's H", "shortest_distances_Å": {"its N to the face's H": 1.61}, "its_most_stretched_bond": "Si–N, by 3%", "bader_charge_of_the_bound_molecule_e": 0.12, "binding_energy_eV": {"r²SCAN+rVV10": -1.08, "rev-vdW-DF2": -1.06, "optB88-vdW": -1.3, "HSE06-D3(BJ)": -1.18, "ωB97M-V": -1.06, "spread": "0.24 eV (22%)"}, "vibrations": "calculated", "desorption": {"log10_prefactor_per_second_at_250_C": 18.4, "log10_rate_constant_per_second": {"r²SCAN+rVV10": [6.5, 8.8, 10.3], "rev-vdW-DF2": [9.0, 10.5], "optB88-vdW": [4.0, 6.7, 8.6], "HSE06-D3(BJ)": [5.4, 9.6], "ωB97M-V": [6.9, 9.1, 10.6]}}}, "fastest_reaction_by_r²SCAN+rVV10_at_250_C": {"equation": "O–H* + SiMe₃(NMe₂) → O–SiMe₃* + HNMe₂", "doubts": ["Some of these results are doubtful; see the notes after them."], "sort": "exchange of its NMe₂ with the face's O–H", "lengths_at_its_top_Å": {"O–H, parting": 2.16, "H–N, forming": 1.02, "Si–O, forming": 1.93}, "desorption_barrier_of_the_by_product_eV": {"r²SCAN+rVV10": 0.51, "rev-vdW-DF2": 0.47, "optB88-vdW": 0.66, "HSE06-D3(BJ)": 0.54, "ωB97M-V": 0.54, "spread": "0.19 eV (37%)"}, "vibrations": "calculated", "log10_prefactor_per_second_at_250_C": 12.1, "notes_on_the_results": {"doubts": ["An approximate top stands in for its transition state, so its rate is rough.", "Its top is a saddle that a separate search of ours found, and wasn't converged again here."]}}}}, "inhibitor_layers": {"oxidised Mo": {"form": "a layer of SiC₃H₉ from SiMe₃(NMe₂), held by Si–O bonds, in place of some of the face's H (SiMe₃(NMe₂) + H* → SiC₃H₉* + C₂H₇N)", "doubts": ["Some of these results are doubtful; see the notes after them."], "molecules_in_the_cell": 4, "molecules_per_nm2": 2.7, "height_Å": 2.9, "bonds_to_the_face": {"Si–O": {"for_each_molecule": 1.0, "mean_Å": 1.69}}, "share_of_the_face_hidden_from_above": 0.79, "widest_opening_from_above_Å": 2.3, "widest_opening_with_one_missing_Å": 6.2, "face's_protons_left_in_the_cell": {"O–H": 2}, "energy_of_adding_the_first_eV": {"r²SCAN+rVV10": -1.19, "rev-vdW-DF2": -1.15, "optB88-vdW": -1.31, "HSE06-D3(BJ)": -1.13, "ωB97M-V": -1.03, "spread": "0.28 eV (24%)"}, "loss_by_heat": {"equation": "C₃H₉OSi* + H* → C₃H₁₀OSi", "doubts": ["Its top is the highest structure on the lowest way through all that DFT's search calculated, and may be no true saddle.", "Some of these results are doubtful; see the notes after them."], "reaction_energy_with_the_by_product_in_the_gas_eV": {"r²SCAN+rVV10": 1.15, "rev-vdW-DF2": 0.92, "optB88-vdW": 1.21, "HSE06-D3(BJ)": 0.83, "ωB97M-V": 1.19, "spread": "0.38 eV (33%)"}, "vibrations": "calculated and estimated", "log10_rate_per_molecule_per_second": {"r²SCAN+rVV10": [0.0, 2.6, 4.3], "rev-vdW-DF2": [1.1, 3.5, 5.1], "optB88-vdW": [1.0, 3.3, 5.0], "HSE06-D3(BJ)": [3.9, 5.7, 7.0], "ωB97M-V": [-0.5, 2.2, 4.0], "spread": [4.4, 3.5, 3.0]}, "notes_on_the_results": {"doubts": ["An approximate top stands in for its transition state, so its rate is rough.", "D3's coefficients for Mo switch near these structures, by a step of about 0.17 eV for each such atom, so HSE06-D3(BJ)'s values are less sure.", "The step C₃H₉OSi* + H* → C₃H₁₀OSi uses up a cell's 2 remaining acidic H, so by itself it can take at most 2 of its 4 molecules, and only thins the layer.", "The layer is crowded, in that its weakest molecule gains 0.5 eV less than a lone one in r²SCAN+rVV10. Any one molecule's loss can relieve that, so a fast loss may only thin the layer."]}}, "loss_by_H₂O": {"equation": "C₃H₉OSi* + H₂O → C₃H₁₀OSi + OH*", "doubts": ["Some of these results are doubtful; see the notes after them."], "reaction_energy_with_the_by_product_in_the_gas_eV": {"r²SCAN+rVV10": 0.73, "rev-vdW-DF2": 0.66, "optB88-vdW": 0.85, "HSE06-D3(BJ)": 0.49, "ωB97M-V": 0.79, "spread": "0.36 eV (49%)"}, "vibrations": "calculated", "log10_rate_per_molecule_per_second": {"r²SCAN+rVV10": [-0.2, 0.4, 0.6], "rev-vdW-DF2": [-0.5, -0.1, 0.2], "optB88-vdW": [-1.2, 0.3, 0.7], "HSE06-D3(BJ)": [1.5, 1.5, 1.6], "ωB97M-V": [-1.0, -0.4, 0.0], "spread": [2.7, 1.9, 1.6]}, "notes_on_the_results": {"doubts": ["A stretch of its way has no located saddle, and a higher one may lie there.", "D3's coefficients for Mo switch near these structures, by a step of about 0.18 eV for each such atom, so HSE06-D3(BJ)'s values are less sure.", "The layer is crowded, in that its weakest molecule gains 0.5 eV less than a lone one in r²SCAN+rVV10. Any one molecule's loss can relieve that, so a fast loss may only thin the layer."]}}, "notes_on_the_results": {"doubts": ["D3's coefficients for Mo switch near these structures, by a step of about 0.17 eV for each such atom, so HSE06-D3(BJ)'s values are less sure."]}}, "SiO₂": {"form": "a layer of SiC₃H₉ from SiMe₃(NMe₂), held by Si–O bonds, in place of some of the face's H (SiMe₃(NMe₂) + H* → SiC₃H₉* + C₂H₇N)", "molecules_in_the_cell": 4, "molecules_per_nm2": 2.8, "height_Å": 3.1, "bonds_to_the_face": {"Si–O": {"for_each_molecule": 1.0, "mean_Å": 1.67}}, "share_of_the_face_hidden_from_above": 0.79, "widest_opening_from_above_Å": 3.2, "widest_opening_with_one_missing_Å": 5.1, "face's_protons_left_in_the_cell": {"O–H": 2}, "energy_of_adding_the_first_eV": {"r²SCAN+rVV10": -1.06, "rev-vdW-DF2": -0.97, "optB88-vdW": -1.11, "HSE06-D3(BJ)": -1.12, "ωB97M-V": -1.06, "spread": "0.15 eV (14%)"}, "loss_by_heat": {"equation": "C₃H₉OSi* + H* → C₃H₁₀OSi", "doubts": ["Some of these results are doubtful; see the notes after them."], "reaction_energy_with_the_by_product_in_the_gas_eV": {"r²SCAN+rVV10": 2.16, "rev-vdW-DF2": 1.95, "optB88-vdW": 2.21, "HSE06-D3(BJ)": 2.31, "ωB97M-V": 2.17, "spread": "0.36 eV (17%)"}, "vibrations": "calculated and estimated", "log10_rate_per_molecule_per_second": {"r²SCAN+rVV10": [-5.6, -1.4, 1.1], "rev-vdW-DF2": [-3.7, -0.4, 1.9], "optB88-vdW": [-6.0, -1.5, 1.2], "HSE06-D3(BJ)": [-7.2, -2.5, 0.2], "ωB97M-V": [-5.7, -1.7, 0.8], "spread": [3.5, 2.1, 1.7]}, "notes_on_the_results": {"doubts": ["Its top has no imaginary vibration among the atoms that were moved, so it's very flat, or needs more of the face to move.", "A path with a saddle 0.28 eV lower was passed over, for its poorer product or its other stages.", "The step C₃H₉OSi* + H* → C₃H₁₀OSi uses up a cell's 2 remaining acidic H, so by itself it can take at most 2 of its 4 molecules, and only thins the layer.", "The layer is crowded, in that its weakest molecule gains 0.4 eV less than a lone one in r²SCAN+rVV10. Any one molecule's loss can relieve that, so a fast loss may only thin the layer."]}}, "loss_by_H₂O": {"equation": "C₃H₉Si* + H₂O → C₃H₁₀OSi + H*", "doubts": ["Some of these results are doubtful; see the notes after them."], "reaction_energy_with_the_by_product_in_the_gas_eV": {"rev-vdW-DF2": 0.29, "optB88-vdW": 0.51, "HSE06-D3(BJ)": 0.46, "ωB97M-V": 0.45}, "vibrations": "calculated", "log10_rate_per_molecule_per_second": {"rev-vdW-DF2": [-12.5, -9.8], "HSE06-D3(BJ)": [-14.0, -11.0, -9.0], "ωB97M-V": [-13.4, -10.5, -8.6]}, "notes_on_the_results": {"doubts": ["The layer is crowded, in that its weakest molecule gains 0.4 eV less than a lone one in r²SCAN+rVV10. Any one molecule's loss can relieve that, so a fast loss may only thin the layer."]}}}}, "precursor_on_a_full_layer": {"oxidised Mo": {"note": "These take the layer as given, though r²SCAN+rVV10 doesn't show it to stay at 250 or 350 °C.", "doubts": ["Some of these results are doubtful; see the notes after them."], "not_searched": ["The clean face's reaction HfCl₄ → HfCl₃* + Cl* wasn't searched here."], "whole_molecule": {"held_by": "bonding of its Hf to the face's O", "shortest_distances_Å": {"its Hf to the face's O": 2.11}, "height_of_its_Hf_above_the_undisturbed_layer's_highest_heavy_atom_Å": 0.3, "bader_charge_of_the_bound_molecule_e": -0.07, "binding_energy_eV": {"r²SCAN+rVV10": -1.0, "rev-vdW-DF2": -0.76, "optB88-vdW": -1.04, "HSE06-D3(BJ)": -0.94, "ωB97M-V": -1.1, "spread": "0.34 eV (34%)"}, "vibrations": "estimated", "desorption": {"log10_prefactor_per_second_at_250_C": 17.8, "log10_rate_constant_per_second": {"r²SCAN+rVV10": [5.9, 8.2, 9.7], "rev-vdW-DF2": [8.8, 10.5, 11.7], "optB88-vdW": [5.4, 7.8, 9.4], "HSE06-D3(BJ)": [6.6, 8.8, 10.2], "ωB97M-V": [4.8, 7.3, 9.0], "spread": [4.0, 3.2, 2.7]}}}, "other_reactions": [{"equation": "O–[C₃H₉Si]* + HfCl₄ → O–HfCl₃* + [C₃H₉Si]Cl, where the inhibitor's group is in square brackets", "doubts": ["Some of these results are doubtful; see the notes after them."], "notes_on_the_results": {"doubts": ["Its saddle wasn't followed down to the reactants and the products."]}}], "notes_on_the_results": {"doubts": ["D3's coefficients for Mo switch near these structures, by a step of about 0.17 eV for each such atom, so HSE06-D3(BJ)'s values are less sure."]}}, "SiO₂": {"note": "These take the layer as given, though r²SCAN+rVV10 doesn't show it to stay at 350 °C.", "whole_molecule": {"held_by": "no bond or hydrogen bond, going by distances", "shortest_distances_Å": {"its Hf to an inhibitor's C": 2.93}, "height_of_its_Hf_above_the_undisturbed_layer's_highest_heavy_atom_Å": 0.3, "bader_charge_of_the_bound_molecule_e": -0.02, "binding_energy_eV": {"r²SCAN+rVV10": -0.53, "rev-vdW-DF2": -0.39, "optB88-vdW": -0.66, "HSE06-D3(BJ)": -0.67, "ωB97M-V": -0.62, "spread": "0.28 eV (53%)"}, "vibrations": "estimated", "desorption": {"log10_prefactor_per_second_at_250_C": 16.5, "log10_rate_constant_per_second": {"r²SCAN+rVV10": [11.5, 12.5, 13.1], "rev-vdW-DF2": ["at once", "at once", "at once"], "optB88-vdW": [11.3, 12.1], "HSE06-D3(BJ)": [9.8, 11.1, 12.0], "ωB97M-V": [10.4, 11.6, 12.4]}}}, "fastest_reaction_by_r²SCAN+rVV10_at_250_C": {"equation": "O–H* + HfCl₄ → O–HfCl₃* + HCl", "doubts": ["Some of these results are doubtful; see the notes after them."], "sort": "exchange of its Cl with the face's O–H", "lengths_at_its_top_Å": {"O–H, parting": 1.55, "H–Cl, forming": 1.36, "Hf–O, forming": 2.05}, "vibrations": "calculated and from the clean face and estimated", "log10_prefactor_per_second_at_250_C": 11.6, "notes_on_the_results": {"doubts": ["Its product is a lower form that another search met, perhaps at another place, and no path to that form was searched."]}}, "other_reactions": [{"equation": "O–[C₃H₉Si]* + HfCl₄ → O–HfCl₃* + [C₃H₉Si]Cl, where the inhibitor's group is in square brackets", "doubts": ["Some of these results are doubtful; see the notes after them."], "notes_on_the_results": {"doubts": ["Its saddle wasn't followed down to the reactants and the products.", "Its product is a lower form that another search met, perhaps at another place, and no path to that form was searched."]}}]}}, "precursor_on_a_layer_with_one_molecule_missing": {"oxidised Mo": {"note": "These take the layer as given, though r²SCAN+rVV10 doesn't show it to stay at 250 or 350 °C.", "doubts": ["Some of these results are doubtful; see the notes after them."], "not_searched": ["The clean face's reaction HfCl₄ → HfCl₃* + Cl* wasn't searched here."], "whole_molecule": {"held_by": "bonding of its Hf to the face's O", "shortest_distances_Å": {"its Hf to the face's O": 2.19}, "height_of_its_Hf_above_the_undisturbed_layer's_highest_heavy_atom_Å": -1.5, "bader_charge_of_the_bound_molecule_e": -0.04, "binding_energy_eV": {"r²SCAN+rVV10": -1.18, "rev-vdW-DF2": -0.97, "optB88-vdW": -1.28, "HSE06-D3(BJ)": -1.09, "ωB97M-V": -1.24, "spread": "0.31 eV (26%)"}, "vibrations": "estimated", "desorption": {"log10_prefactor_per_second_at_250_C": 17.0, "log10_rate_constant_per_second": {"r²SCAN+rVV10": [3.5, 6.1], "rev-vdW-DF2": [6.1, 8.2, 9.6], "optB88-vdW": [2.4, 5.2, 7.1], "HSE06-D3(BJ)": [4.6, 7.0, 8.6], "ωB97M-V": [2.9, 5.6, 7.4]}}}, "fastest_reaction_by_r²SCAN+rVV10_at_250_C": {"equation": "O–H* + HfCl₄ → O–HfCl₃* + HCl", "doubts": ["Some of these results are doubtful; see the notes after them."], "sort": "exchange of its Cl with the face's O–H", "lengths_at_its_top_Å": {"O–H, parting": 2.18, "H–Cl, forming": 1.31, "Hf–O, forming": 1.99}, "desorption_barrier_of_the_by_product_eV": {"r²SCAN+rVV10": 0.34, "rev-vdW-DF2": 0.3, "optB88-vdW": 0.37, "HSE06-D3(BJ)": 0.33, "ωB97M-V": 0.2, "spread": "0.17 eV (50%)"}, "vibrations": "calculated and from the clean face and estimated", "log10_prefactor_per_second_at_250_C": 13.1, "notes_on_the_results": {"doubts": ["Its saddle wasn't followed down to the reactants and the products.", "The search drew one of the face's own O atoms 2.7 Å up, and the energies include that. No barrier to that was calculated.", "The search drew one of the face's own O atoms 2.8 Å up in the products, and the energies include that. No barrier to that was calculated."]}}, "other_reactions": [{"equation": "O–[C₃H₉Si]* + HfCl₄ → O–HfCl₃* + [C₃H₉Si]Cl, where the inhibitor's group is in square brackets"}], "notes_on_the_results": {"doubts": ["D3's coefficients for Mo switch near these structures, by a step of about 0.18 eV for each such atom, so HSE06-D3(BJ)'s values are less sure."]}}, "SiO₂": {"note": "These take the layer as given, though r²SCAN+rVV10 doesn't show it to stay at 350 °C.", "whole_molecule": {"held_by": "bonding of its Hf to the face's O", "shortest_distances_Å": {"its Hf to the face's O": 2.35}, "height_of_its_Hf_above_the_undisturbed_layer's_highest_heavy_atom_Å": -0.4, "bader_charge_of_the_bound_molecule_e": -0.06, "binding_energy_eV": {"r²SCAN+rVV10": -0.91, "rev-vdW-DF2": -0.67, "optB88-vdW": -0.95, "HSE06-D3(BJ)": -0.96, "ωB97M-V": -1.04, "spread": "0.37 eV (41%)"}, "vibrations": "estimated", "desorption": {"log10_prefactor_per_second_at_250_C": 17.4, "log10_rate_constant_per_second": {"r²SCAN+rVV10": [6.4, 8.5, 9.9], "rev-vdW-DF2": [9.2, 10.8, 11.9], "optB88-vdW": [5.9, 8.1, 9.6], "HSE06-D3(BJ)": [5.8, 8.0], "ωB97M-V": [4.8, 7.2, 8.8]}}}, "fastest_reaction_by_r²SCAN+rVV10_at_250_C": {"equation": "O–H* + HfCl₄ → O–HfCl₃* + HCl", "sort": "exchange of its Cl with the face's O–H", "lengths_at_its_top_Å": {"O–H, parting": 1.37, "H–Cl, forming": 1.45, "Hf–O, forming": 2.12}, "desorption_barrier_of_the_by_product_eV": {"r²SCAN+rVV10": 0.49, "rev-vdW-DF2": 0.39, "optB88-vdW": 0.46, "HSE06-D3(BJ)": 0.42, "ωB97M-V": 0.45, "spread": "0.10 eV (20%)"}, "vibrations": "calculated and from the clean face and estimated", "log10_prefactor_per_second_at_250_C": 13.1}, "other_reactions": [{"equation": "O–[C₃H₉Si]* + HfCl₄ → O–HfCl₃* + [C₃H₉Si]Cl, where the inhibitor's group is in square brackets"}]}}, "comparison": {"about": "These are calculated steps on ideal slabs, and no forecast of whether or where a film grows, even where the methods agree. A rule that we built on such steps called 22 of 50 published cases of selective deposition rightly (44%), where always saying “no selectivity” gets 25. What follows comes from the same states as the rates above. The precursor's uptake is how often an empty site gains it for at least a second. Where the bound molecule stays that long, every collision is assumed to count, less any that a calculated saddle before that state turns back. Otherwise it's the collisions times the chance of its likeliest reaction that leaves its central atom there. It has a range where a product can fall back or carry that atom off, or where the whole molecule, if it ignored its neighbours, would fill most sites but leaves within a second, as the further step that uses that state up takes a second or no time. Where r²SCAN+rVV10 has a by-product leave within that second, its calculated exit is the further step, and gives no range. By our own criterion the inhibitor stays where a lone molecule takes the layer's form within 100 s at 100 Pa, and then can't return to the gas within a second. A form that loses an H to a metal, or an acidic one to a bare metallic nitride's N or a metal's adsorbed O (whose hop to the metal is assumed), stays instead unless it's over 0.2 eV uphill in free energy, with that H adsorbed or gone as H₂ at 0.1 Pa, and always where we lack the H's energy. The layer is then taken to be complete, unless heat removes one of its molecules, or takes one over the top of a scission on a metal (other than a β hydrogen's), within a second, which may only thin it, and the precursor then has no rate. Nor has it where a form that wouldn't last crosses such a top, or loses one of two fragments other than H, sooner than it returns to the gas. Otherwise, where no form stays the surface is taken to be clean, though a few molecules may still break there, and where only another form does, whose layer wasn't calculated, the precursor has no rate. A layer is full by our own cut-off on what a further molecule gains, and a missing molecule's site is as it was before the inhibitor came. Further bonds, cross-links and reactions of a molecule's leftover ligands are left out, and only a few sorts of loss were searched. A form that has given off a by-product is assumed not to return, though on a hydroxylated oxide it might, by taking a neighbouring OH's proton.", "the_inhibitor's_fate": {"oxidised Mo": {"r²SCAN+rVV10": ["stays", "is thinned by heat", "is thinned by heat"], "rev-vdW-DF2": ["is thinned by heat", "is thinned by heat", "is thinned by heat"], "optB88-vdW": ["is thinned by heat", "is thinned by heat", "is thinned by heat"], "HSE06-D3(BJ)": ["is thinned by heat", "is thinned by heat", "is thinned by heat"]}, "SiO₂": {"r²SCAN+rVV10": ["stays", "stays", "is thinned by heat"], "rev-vdW-DF2": ["stays", "stays", "is thinned by heat"], "optB88-vdW": ["stays", "stays", "is thinned by heat"], "HSE06-D3(BJ)": ["stays", "stays", "is thinned by heat"], "ωB97M-V": ["stays", "stays", "is thinned by heat"]}}, "log10_of_the_precursor's_uptake_on_oxidised Mo_over_that_on_SiO₂": {"without the inhibitor": {"r²SCAN+rVV10": [0.0, -0.1, -0.2], "rev-vdW-DF2": [-0.1, 0.0, 0.2], "optB88-vdW": [0.0, 0.0, -0.1], "HSE06-D3(BJ)": [-0.2, -0.4, -0.7], "ωB97M-V": [-0.2, -0.6, -1.1], "spread": [0.2, 0.6, 1.3]}}, "at_250_C": {"the inhibitor": "By r²SCAN+rVV10, on oxidised Mo the inhibitor is thinned by heat, and on SiO₂ it stays. On oxidised Mo the inhibitor's own barrier is rough, as its top is no saddle. On oxidised Mo heat removes a better-held molecule of the layer in very roughly 10^-3 s (C₃H₉OSi* + H* → C₃H₁₀OSi, +1.2 eV), but that uses up the acidic H, and so only thins it. What that leaves can differ from the calculated gap. On oxidised Mo H₂O removes a better-held molecule of the layer in very roughly 10^0 s (C₃H₉OSi* + H₂O → C₃H₁₀OSi + OH*, +0.7 eV), which may only thin it, as it's crowded. What that leaves can differ from the calculated gap. On SiO₂ the inhibitor's own barrier is rough, as its top is no saddle. On SiO₂ heat removes a better-held molecule of the layer in very roughly 10^1 s (C₃H₉OSi* + H* → C₃H₁₀OSi, +2.2 eV), but that uses up the acidic H, and so only thins it. What that leaves can differ from the calculated gap. On SiO₂ one more molecule would still lower the free energy, by about 0.5 eV. On SiO₂ our full layer is denser than most measured trimethylsilyl layers on silica, so a real one may block far less.", "without the inhibitor": "By r²SCAN+rVV10, on oxidised Mo the precursor is taken up by reacting (O–H* + HfCl₄ → O–HfCl₃* + HCl), at about 10^4 s⁻¹. On SiO₂ the precursor is taken up by reacting (O–H* + HfCl₄ → O–HfCl₃* + HCl), at about 10^4 s⁻¹. Its calculated uptake is within tenfold on the two by all 5 methods. It's over 1 s⁻¹ on both by all 5 methods."}}, "run_times": {"about": "Measured hours of all the calculations that this pair draws on, most of which other records share. A card is a GPU.", "programs": ["dft", "dft", "PET-MAD-S 1.6.0", "dft-python", "simple-dftd3 1.7"], "r²SCAN+rVV10": {"core_hours": 986.39}, "rev-vdW-DF2": {"core_hours": 40.51}, "optB88-vdW": {"core_hours": 40.59}, "HSE06-D3(BJ)": {"core_hours": 56.4, "card_hours": 0.48}, "ωB97M-V": {"core_hours": 286.37, "card_hours": 0.72}, "searches, and other runs": {"core_hours": 634.86, "card_hours": 0.31}}}